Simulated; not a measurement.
{"material": "amorphous SiO₂/largely crystalline HfO₂ with an oxide layer of 50% Tl and 50% Y", "family": "dipole layers between amorphous silica and largely crystalline hafnia", "design": {"dopant": "Y", "codopant": "Tl", "share": 50}, "added_cations_1e14_per_cm2": {"Tl": 3.63, "Y": 3.63}, "method": "Learned potentials made this structure. NEP89 quenched the two films, and PET-MAD relaxed them, and then, with every mass set to 25 u, melted the middle of the stack at 5000 K, held it at 3200 K for 4.5 ps, cooled it to 1400 K in 9 ps and then to 100 K, and relaxed it. r²SCAN at 500 eV (PAW, Γ point, dipole correction) then relaxed it for up to 12 steps, towards 0.12 eV/Å. Atoms tagged 0 stayed where the potentials put them, and those tagged 2 moved as one body. The undoped stacks' and crystalline oxides' values were calculated beforehand in the DFT code, with the same PAW files. A threshold shift is the vacuum step of a blank, which is the same stack with a layer of HfO₂, less this stack's.", "check_against_measurements": "This method missed its check: for six elements, differences between mean shifts were 0.32 V off, where 0.25 was allowed and predicting no change gives 0.44. That supports a large change's direction, and not its size. The other quantities are unchecked. No measured shift was compared for Tl. Measured with Y alone, in other stacks: −0.14 V for 0.1 nm of its oxide, and −0.22 V for 0.7 nm (Zheng et al., IEEE Transactions on Electron Devices, 2022).", "limits": "There is no silicon channel, gate metal or fixed charge, and the layer was put at the interface by hand. The potentials have no explicit long-range electrostatics. PET-MAD's energies favour large dipoles more than r²SCAN's do, so it probably exaggerates differences between layers. The slab's free faces can set its gap. The melt's height is fixed by an assumed volume for each oxide, which the added thickness mostly repeats.", "note": "This is one small glass. Its step scatters from glass to glass by 0.6 to 1.2 V, depending on the layer, so only the mean of many is a prediction. A state's shares are as the DFT code divides it among the atoms, and another division would give other shares.", "zero_of_the_shifts": "The blank only adds HfO₂ to HfO₂, which should shift nothing, yet its vacuum step lies 0.26 ± 0.05 V from that of the stack with no layer, for an unknown cause. So the zero of these shifts is unsure by about that much, and those from the blank were mostly more negative than the measured ones.", "threshold_shift_of_all_cells_V": {"mean": -0.823, "standard_error": 0.08, "cells": 124, "mean_from_the_stack_with_no_layer": -0.56}, "r2SCAN": {"vacuum_step_hafnia_less_silica_eV": -0.285, "slab_gap_eV": 3.394, "highest_filled_state_shares": {"O": 0.6, "Si": 0.0, "Hf": 0.07, "Y": 0.0, "Tl": 0.32}, "lowest_empty_state_shares": {"O": 0.4, "Si": 0.04, "Hf": 0.22, "Y": 0.01, "Tl": 0.34}, "threshold_shift_V": -0.666, "largest_force_left_eV_per_angstrom": 0.112, "dopants": {"Tl": {"effective_coordination_number": 5.29, "oxygen_bond_angstrom": 2.706, "share_of_its_oxygens_on_Si": 0.62, "share_of_its_oxygens_on_Hf": 0.42}, "Y": {"effective_coordination_number": 5.4, "oxygen_bond_angstrom": 2.257, "share_of_its_oxygens_on_Si": 0.38, "share_of_its_oxygens_on_Hf": 0.67}}, "Si_O_Si_bridges": 44, "oxygens_on_one_Si": 8, "O_O_bonds": 0}, "structure_from_the_learned_potentials": {"cell_angstrom": [10.5, 10.5, 29.0], "elements": "O O O O Si O O Si O O O Si O O Si O O Si O O O O O O O O O O Si O Si O Si O O Si O Si O O O O Si O Si O O Si O O Si Si Si O O Si O O O O O Si Si O Si Si O Si Si Si O O O O O O O O O O Hf Hf Hf Hf Hf O Hf O O Hf Hf O O O O O O O O Hf O O O Hf Hf O Hf O O Hf Hf O Hf O O Hf O O O O O O Hf O O Hf Hf Hf O O Hf Hf Hf O Hf O O O O O O O O O O Y Y Y O O Tl O Tl O O O O Tl Y Tl", "tags": "0100001010110000100011001011011001110111011010101010100011111110001101102121212122212111221212222211221212211112222121111221121121112222111112211111111111111111", "positions_angstrom": [[1.927, 1.31, 7.599], [8.245, 10.017, 12.634], [3.949, 4.829, 5.828], [0.362, 1.265, 5.478], [1.901, 1.433, 5.966], [4.692, 8.739, 5.344], [7.499, 5.106, 14.526], [2.369, 4.428, 5.958], [8.937, 1.455, 10.809], [0.579, 6.617, 7.402], [3.902, 7.182, 12.27], [8.587, 5.958, 13.671], [9.398, 4.539, 7.179], [5.057, 4.369, 8.029], [8.849, 8.543, 6.024], [2.846, 0.21, 5.452], [1.661, 0.849, 12.566], [0.757, 1.27, 8.716], [10.086, 7.746, 5.303], [2.122, 8.178, 5.823], [0.373, 2.673, 9.522], [8.741, 4.128, 10.42], [7.41, 8.107, 5.391], [7.438, 3.297, 8.404], [5.368, 2.672, 9.983], [5.612, 6.641, 6.638], [4.69, 8.231, 9.797], [2.659, 9.197, 11.295], [5.364, 5.053, 6.598], [0.79, 5.99, 11.869], [4.302, 7.827, 13.81], [6.166, 9.104, 7.462], [8.04, 3.655, 6.927], [9.979, 5.135, 13.854], [0.368, 5.311, 9.501], [8.929, 8.128, 9.257], [9.86, 1.13, 7.911], [9.724, 2.872, 10.708], [1.967, 4.065, 13.486], [0.053, 3.347, 12.0], [2.357, 2.89, 5.405], [8.3, 9.478, 9.956], [7.89, 5.49, 10.623], [6.804, 4.389, 6.117], [0.635, 4.64, 12.836], [1.598, 4.3, 7.414], [3.732, 1.062, 11.026], [5.981, 8.136, 6.154], [6.456, 0.638, 11.285], [1.528, 5.65, 5.203], [5.206, 1.112, 10.364], [9.491, 1.085, 6.324], [6.1, 3.83, 9.158], [8.904, 10.156, 5.872], [3.611, 9.394, 7.65], [0.962, 7.053, 5.885], [5.271, 6.672, 14.407], [10.409, 7.878, 9.964], [8.157, 6.731, 9.61], [1.325, 0.337, 9.9], [6.378, 5.013, 10.23], [8.074, 0.102, 11.177], [3.482, 7.886, 10.883], [8.875, 8.168, 7.598], [4.966, 9.235, 8.541], [0.256, 5.11, 7.917], [2.421, 6.92, 10.079], [0.849, 6.611, 10.373], [3.306, 9.262, 6.051], [2.289, 0.257, 11.245], [5.266, 0.23, 9.053], [8.444, 2.309, 6.104], [2.574, 6.599, 23.734], [2.848, 3.082, 16.385], [2.569, 1.35, 23.737], [2.558, 0.108, 20.183], [6.071, 9.04, 23.793], [7.932, 0.419, 18.162], [4.318, 1.39, 21.783], [8.564, 7.392, 14.361], [9.572, 5.228, 22.263], [4.322, 2.643, 23.367], [0.823, 7.892, 23.365], [6.025, 4.437, 18.243], [7.82, 7.892, 23.365], [6.151, 0.536, 16.072], [0.871, 6.441, 19.562], [9.576, 10.466, 20.121], [7.821, 1.392, 21.782], [0.822, 2.642, 23.366], [0.847, 1.165, 19.564], [2.572, 9.04, 23.797], [0.043, 7.908, 18.596], [0.823, 4.114, 21.977], [0.818, 1.391, 21.781], [2.572, 3.791, 23.795], [9.57, 6.596, 23.735], [7.819, 6.642, 21.78], [0.983, 5.052, 18.063], [4.547, 1.734, 16.396], [6.07, 6.599, 23.735], [9.572, 3.788, 23.788], [2.898, 7.854, 18.345], [2.574, 10.478, 22.268], [9.49, 9.504, 18.182], [6.071, 1.35, 23.737], [6.071, 5.228, 22.264], [4.355, 0.183, 17.969], [9.714, 5.487, 20.104], [6.26, 9.756, 17.775], [4.148, 1.263, 19.669], [7.821, 9.365, 21.977], [6.072, 10.479, 22.267], [9.572, 9.036, 23.788], [6.072, 3.79, 23.792], [8.016, 1.562, 19.739], [4.319, 6.64, 21.778], [4.465, 1.902, 14.339], [4.627, 2.833, 18.474], [5.886, 5.511, 20.024], [5.039, 9.21, 13.508], [4.321, 4.113, 21.978], [4.321, 7.89, 23.365], [5.227, 8.495, 16.528], [7.414, 3.28, 19.056], [7.822, 2.643, 23.366], [3.316, 8.97, 16.622], [7.667, 3.277, 15.343], [4.322, 9.363, 21.978], [2.659, 5.552, 20.111], [2.753, 4.074, 18.066], [4.293, 6.883, 19.51], [9.573, 10.478, 22.265], [0.825, 9.364, 21.978], [2.572, 5.228, 22.265], [7.821, 4.115, 21.976], [6.072, 0.564, 20.059], [5.943, 3.366, 16.378], [0.498, 0.205, 17.854], [7.953, 8.714, 16.998], [9.84, 2.499, 19.479], [9.572, 1.346, 23.738], [0.82, 6.639, 21.78], [7.488, 5.524, 17.408], [2.962, 0.327, 15.863], [9.355, 4.233, 18.184], [6.909, 7.056, 15.841], [2.311, 1.971, 14.342], [8.077, 6.003, 12.122], [4.261, 5.489, 17.936], [10.072, 9.364, 14.092], [7.59, 2.125, 13.851], [2.794, 3.843, 10.474], [2.309, 2.539, 19.315], [9.266, 3.12, 16.384], [3.049, 8.038, 14.873], [5.601, 8.341, 19.182], [4.951, 4.586, 13.236], [6.239, 0.443, 13.807], [7.869, 7.459, 19.668]]}, "structure_after_r2SCAN": {"cell_angstrom": [10.5, 10.5, 29.0], "elements": "O O O O Si O O Si O O O Si O O Si O O Si O O O O O O O O O O Si O Si O Si O O Si O Si O O O O Si O Si O O Si O O Si Si Si O O Si O O O O O Si Si O Si Si O Si Si Si O O O O O O O O O O Hf Hf Hf Hf Hf O Hf O O Hf Hf O O O O O O O O Hf O O O Hf Hf O Hf O O Hf Hf O Hf O O Hf O O O O O O Hf O O Hf Hf Hf O O Hf Hf Hf O Hf O O O O O O O O O O Y Y Y O O Tl O Tl O O O O Tl Y Tl", "tags": "0100001010110000100011001011011001110111011010101010100011111110001101102121212122212111221212222211221212211112222121111221121121112222111112211111111111111111", "positions_angstrom": [[1.927, 1.31, 7.599], [8.242, 10.004, 12.598], [3.949, 4.829, 5.828], [0.362, 1.265, 5.478], [1.901, 1.433, 5.966], [4.692, 8.739, 5.344], [7.575, 5.133, 14.392], [2.369, 4.428, 5.958], [8.972, 1.444, 10.801], [0.579, 6.617, 7.402], [3.899, 7.17, 12.235], [8.687, 5.998, 13.596], [9.398, 4.539, 7.179], [5.057, 4.369, 8.029], [8.849, 8.543, 6.024], [2.846, 0.21, 5.452], [1.645, 0.841, 12.524], [0.757, 1.27, 8.716], [10.086, 7.746, 5.303], [2.122, 8.178, 5.823], [0.397, 2.668, 9.528], [8.756, 4.105, 10.365], [7.41, 8.107, 5.391], [7.438, 3.297, 8.404], [5.374, 2.674, 9.977], [5.612, 6.641, 6.638], [4.715, 8.226, 9.786], [2.671, 9.189, 11.256], [5.364, 5.053, 6.598], [0.855, 6.003, 11.836], [4.358, 7.858, 13.734], [6.166, 9.104, 7.462], [8.04, 3.655, 6.927], [10.078, 5.192, 13.844], [0.366, 5.316, 9.494], [8.942, 8.119, 9.248], [9.86, 1.13, 7.911], [9.744, 2.869, 10.706], [2.047, 4.054, 13.372], [0.037, 3.381, 12.004], [2.357, 2.89, 5.405], [8.317, 9.476, 9.926], [7.937, 5.483, 10.575], [6.804, 4.389, 6.117], [0.692, 4.663, 12.805], [1.598, 4.3, 7.414], [3.733, 1.055, 10.998], [5.981, 8.136, 6.154], [6.478, 0.629, 11.213], [1.528, 5.65, 5.203], [5.205, 1.112, 10.334], [9.491, 1.085, 6.324], [6.104, 3.836, 9.158], [8.904, 10.156, 5.872], [3.611, 9.394, 7.65], [0.962, 7.053, 5.885], [5.348, 6.718, 14.318], [10.418, 7.874, 9.953], [8.169, 6.712, 9.54], [1.324, 0.314, 9.875], [6.409, 5.013, 10.228], [8.092, 0.1, 11.143], [3.491, 7.877, 10.853], [8.875, 8.168, 7.598], [4.966, 9.235, 8.541], [0.256, 5.11, 7.917], [2.44, 6.931, 10.015], [0.878, 6.615, 10.342], [3.306, 9.262, 6.051], [2.29, 0.244, 11.217], [5.249, 0.245, 9.012], [8.444, 2.309, 6.104], [2.778, 6.65, 23.505], [2.993, 3.14, 16.235], [2.774, 1.4, 23.508], [2.75, 0.16, 19.962], [6.276, 9.09, 23.564], [8.131, 0.503, 17.917], [4.523, 1.44, 21.554], [8.643, 7.442, 14.259], [9.777, 5.278, 22.034], [4.526, 2.693, 23.138], [1.027, 7.942, 23.136], [6.221, 4.484, 18.048], [8.025, 7.942, 23.135], [6.298, 0.631, 15.915], [1.095, 6.547, 19.305], [9.781, 10.513, 19.879], [8.025, 1.442, 21.553], [1.026, 2.692, 23.136], [1.042, 1.215, 19.344], [2.777, 9.09, 23.567], [0.177, 7.932, 18.27], [1.028, 4.164, 21.748], [1.022, 1.441, 21.552], [2.776, 3.841, 23.565], [9.775, 6.646, 23.506], [8.023, 6.692, 21.551], [1.181, 5.139, 17.828], [4.677, 1.809, 16.251], [6.274, 6.649, 23.506], [9.776, 3.838, 23.559], [2.996, 7.875, 18.271], [2.778, 10.528, 22.039], [9.673, 9.57, 17.934], [6.276, 1.4, 23.508], [6.276, 5.279, 22.035], [4.498, 0.242, 17.787], [9.937, 5.578, 19.859], [6.43, 9.839, 17.636], [4.326, 1.33, 19.473], [8.026, 9.415, 21.748], [6.276, 10.529, 22.038], [9.777, 9.086, 23.559], [6.277, 3.84, 23.562], [8.228, 1.62, 19.513], [4.524, 6.69, 21.549], [4.536, 1.94, 14.189], [4.814, 2.896, 18.285], [6.085, 5.552, 19.82], [5.088, 9.227, 13.354], [4.526, 4.163, 21.748], [4.526, 7.941, 23.136], [5.345, 8.602, 16.376], [7.609, 3.331, 18.85], [8.026, 2.693, 23.136], [3.432, 9.041, 16.545], [7.793, 3.281, 15.155], [4.526, 9.413, 21.749], [2.851, 5.546, 19.878], [2.941, 4.161, 17.913], [4.491, 6.908, 19.338], [9.778, 10.528, 22.036], [1.03, 9.415, 21.749], [2.776, 5.278, 22.035], [8.026, 4.165, 21.747], [6.274, 0.594, 19.796], [6.072, 3.44, 16.17], [0.717, 0.242, 17.63], [8.08, 8.796, 16.778], [10.044, 2.555, 19.235], [9.776, 1.396, 23.508], [1.025, 6.689, 21.551], [7.678, 5.588, 17.236], [3.09, 0.372, 15.726], [9.556, 4.305, 17.963], [6.987, 7.119, 15.734], [2.374, 1.95, 14.288], [8.225, 6.042, 12.034], [4.468, 5.557, 17.728], [9.958, 9.522, 14.215], [7.638, 2.169, 13.635], [2.863, 3.852, 10.648], [2.504, 2.592, 19.124], [9.402, 3.134, 16.186], [3.131, 8.083, 14.812], [5.766, 8.375, 18.978], [5.049, 4.6, 13.214], [6.274, 0.475, 13.702], [8.083, 7.487, 19.432]]}, "run_times": ["melt and quench of 2 cells with the learned potential PET-MAD, 64 runs (160 atoms): 2,143 to 5,660 s each on 4 vCPUs (AMD EPYC, Intel Xeon).", "r²SCAN relaxation, 124 runs (160 atoms): 97 to 1,588 s each on 16 vCPUs (AMD EPYC, Intel Xeon).", "HSE06 single point, 4 runs (160 atoms): 531 to 1,010 s each on 16 vCPUs (AMD EPYC, Intel Xeon)."]}